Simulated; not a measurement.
{"formula": "SrMn2B6", "space_group": "Immm", "property": "magnetic ground state among collinear orders", "method": {"name": "r²SCAN", "program": "dft", "known_error": "On metals of V to Ni other than oxides and halides in our tests, it told rightly whether a magnet has a net moment or is an antiferromagnet in 82 of 96, made strong magnets' net moments 14% too large on average, and gave moments to 13 of 22 that have no magnetic order. Its competing phases and elements may have used any of our builds. Put on one zero, their energies agreed within 0.13 meV per atom in nine of ten, but about one magnetic run in fifty ended in another state."}, "notes": ["The moments are spins alone, and a site's is that within a sphere whose radius is about 0.4 of its atom's shortest bond.", "A label such as B1 counts that element's sites, in the structure's order.", "Plain r²SCAN's moments in the antiferromagnetic metals that we tested were about right where the measured ones are large, but 1 to 2 μB too high where those are about 2 μB or less. Plain r²SCAN also gives moments, small or large, to many metals that have no magnetic order."], "caution": "Some of these results are doubtful; see the notes after them.", "structure": {"cell": {"a": 3.095, "b": 6.717, "c": 8.337}, "sites": [["Sr", "2a", 0, 0, 0], ["Mn", "4j", 0.5, 0, 0.3418], ["B", "4h", 0, 0.1326, 0.5], ["B", "8l", 0, 0.2292, 0.3009]], "relaxed_in": "r²SCAN", "starting_structure": "a calculated one from the Open Quantum Materials Database"}, "values": {"magnetic_order": "antiferromagnetic", "kind_of_order_is_decided_in_this_method": true, "net_moment_μB_per_formula_unit": 0.0, "site_moments_μB": {"Mn": [2.28, -2.28], "B1": [0.05, -0.05]}, "list_of_orders": [{"order": "the ground state's order (spins opposed in none of the Mn–Mn pairs at 2.62 Å, none at 3.11 Å and all at 4.00 Å)", "energy_meV_per_magnetic_atom": -115}, {"order": "spins opposed in none of the Mn–Mn pairs at 2.62 Å, none at 3.11 Å and half at 4.00 Å", "energy_meV_per_magnetic_atom": -39}, {"order": "parallel spins", "energy_meV_per_magnetic_atom": 0}, {"order": "spins opposed in all of the Mn–Mn pairs at 2.62 Å, none at 3.11 Å and all at 4.00 Å", "energy_meV_per_magnetic_atom": 56}]}, "ground_state": {"method": "r²SCAN", "program": "dft", "energy_above_hull_meV_per_atom": 83}, "notes_on_the_results": {"notes": ["By their coarse meshes of k-points, the list's energies can be several meV off.", "Spins are parallel out to 3.10 Å, and opposed in all of the Mn–Mn pairs at 4.00 Å and in none at 4.07 Å. The spins form alternating (010) layers, 3.4 Å apart.", "This is the lowest state found from 16 collinear starts. The list's distances and energies, per Mn, are from rougher runs with fewer k-points, on the structure relaxed from parallel spins. With the two compared states relaxed and with the full k-points, this state lies 119 meV per Mn below parallel spins. The list leaves out further states, from +60 up."]}}